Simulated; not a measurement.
{"formula": "CaHBr", "space_group": "P4/nmm", "property": "band gap", "method": {"name": "HSE06, without phonons or spin–orbit coupling, but for the values that name the coupling", "program": "dft", "known_error": "In our tests on ten ionic halides to which it gave 4 to 6 eV, HSE06 was 1.1 to 2.6 eV narrower than the measured band gap."}, "values": {"band_gap_eV": 5.19, "gap_type": "direct", "valence_top_at": "Z", "conduction_bottom_at": "Z", "least_direct_gap_eV": 5.19, "band_gap_with_spin_orbit_eV": 5.15}, "structure": {"origin_choice": 2, "cell": {"a": 3.834, "c": 7.869}, "sites": [["Ca", "2c", 0.25, 0.25, 0.1637], ["H", "2a", 0.75, 0.25, 0], ["Br", "2c", 0.25, 0.25, 0.67]], "relaxed_in": "r²SCAN+rVV10", "starting_structure": "a measured one from the Crystallography Open Database"}, "ground_state": {"method": "r²SCAN+rVV10", "program": "dft", "energy_above_hull_meV_per_atom": 0, "band_gap_eV": 4.43, "magnetic_order": "none"}, "notes_on_the_results": {"notes": ["The gap with spin–orbit coupling is HSE06's, less the 0.04 eV that the coupling takes from the gap in r²SCAN on this structure."]}, "run_times": {"this_property": ["HSE06 single point with band energies (6 atoms, 75 k-points, bands at 3 k-points): 23 s on 16 vCPUs (AMD EPYC).", "r²SCAN single point, 2 runs (6 atoms): 2 s (72 k-points) and 3 s (384 k-points) on 4 vCPUs (AMD EPYC).", "r²SCAN single point with band energies, 2 runs (6 atoms, 72 k-points): 3 s (bands at 71 k-points) and 4 s (bands at 17 k-points) on 4 vCPUs.", "r²SCAN+SOC single point with band energies (6 atoms, 72 k-points, with a search for the band edges): 10 s on 16 vCPUs (AMD EPYC).", "Together these used 9.6 vCPU-minutes.", "Of these, the runs added for a study of the band edges with spin–orbit coupling used 3.5 vCPU-minutes."]}}